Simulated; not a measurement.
{"formula": "La2MgNi4Sn3", "space_group": "P-4m2", "property": "optical response and colour of a metal", "method": {"name": "r²SCAN", "program": "dft", "known_error": "In our tests on 21 metals, its reflectance near 633 nm missed the measured one by 4 percentage points in the median, but by 19 to 28 in copper, TiN and AuAl₂, and in an earlier test by 38 in VN."}, "notes": ["The spectrum is that of independent particles, without local fields or spin–orbit coupling. The free electrons' damping isn't calculated, but taken as 0.1 eV. The transitions between bands are smeared by 0.1 eV, and their lifetimes, which would smooth peaks and dips, are left out.", "A reflectance is a flat surface's at normal incidence, and the colour is that of its mirror reflection in daylight. They and ε are means over polarisations. The film is free-standing and has that mean ε, and the sunlight is AM1.5G. The sphere is far smaller than the wavelength, and a value for a range is a mean over photon energy. The dip is the lowest clear local minimum from 390 to 750 nm, and its place is only rough.", "r²SCAN misplaces the f levels of La, so the transitions from or to them are unreliable.", "The lowest plasmon is taken as the first energy at which ε₁ rises through zero with an ε₂ under 2, or under 5 if that zero is sharp. The strongest peak of energy loss can lie far higher. Over 8 eV ε₁ often grazes zero, so the plasmon can be many eV wide, and another zero could have counted. Its energy hasn't been tested against measurement."], "structure": {"cell": {"a": 4.446, "c": 10.187}, "sites": [["La", "2g", 0, 0.5, 0.2622], ["Mg", "1a", 0, 0, 0], ["Ni", "1c", 0.5, 0.5, 0.5], ["Ni", "1d", 0, 0, 0.5], ["Ni", "2g", 0, 0.5, 0.8711], ["Sn", "1b", 0.5, 0.5, 0], ["Sn", "2g", 0, 0.5, 0.6245]], "relaxed_in": "r²SCAN", "starting_structure": "a calculated one from the Alexandria database"}, "values": {"unscreened_plasma_energy_of_free_electrons_eV": 3.56, "least_unscreened_plasma_energy_over_polarisations_eV": 2.76, "polarisation_of_plasmon_and_onset": "across c", "lowest_plasmon_eV": 13.17, "interband_onset_eV": null, "reflectance_percent": {"450 nm": 42, "550 nm": 45, "633 nm": 50, "650 nm": 52}, "permittivity_at_633_nm": {"ε1": -2.2, "ε2": 13}, "dip_in_reflectance": {"wavelength_nm": 390, "reflectance_percent": 36}, "interband_ε2": {"0.5 eV": 81, "0.75 eV": 35, "1 eV": 21, "1.25 eV": 19, "1.5 eV": 18, "2 eV": 12, "3 eV": 8.6, "5 eV": 7.7}, "plasmonic_quality_−ε1/ε2_at_633_nm": 0.18, "colour_CIELAB": {"L*": 73, "a*": 3, "b*": 4, "C*": 5}, "sunlight_absorbed_by_an_opaque_piece_percent": 44, "daylight_through_a_10_nm_film_percent": 36, "width_of_hyperbolic_range_eV": 0.0, "absorption_of_a_small_sphere_in_water_um2_per_um3": {"400 to 700 nm": 22, "700 to 1350 nm": 7.3}, "mean_interband_ε2_from_800_to_2500_nm": 29}, "ground_state": {"method": "r²SCAN", "program": "dft", "energy_above_hull_meV_per_atom": 25, "magnetic_order": "none"}, "notes_on_the_results": {"notes": ["The free electrons' plasma energy is 3.56 eV (3.9 across c and 2.8 along c). The plasmon is given for light polarised across c, where the crystal conducts best. That polarisation's ε₁ first rises through zero at 1.35 eV, but with an ε₂ of 19 that is too damped to count as a plasmon. The lowest zero that is sharp, or has little loss, is the plasmon at 13.17 eV.", "Up to 8 eV, the mean ε₂ of the transitions between bands has local peaks of 11 at 3.6 eV and 7.9 at 5.9 eV. For light polarised across c, the ε₂ of the transitions between bands is already over 1 at 0.3 eV, the lowest energy that is looked at, so no onset is given. A clear window, in which it stays under 1 just above the plasmon, is looked for only where the plasmon lies under 5 eV.", "Between 0.5 and 5 eV, a small sphere of it in water absorbs with its most prominent peak at 3.00 eV, where its cross-section for each volume is 30 μm² per μm³ and ε is 0.41 + 8.0i for the polarisation that absorbs most. By 5 eV that cross-section has risen further, to 64. The sphere's plasmon needs ε₁ near −3.5 and a small ε₂.", "From 2.18 eV to 2.95 eV, ε₁ is negative for one polarisation and positive for another, and that is the widest of several such stretches. But to count as hyperbolic it has to be larger in size than ε₂ in both, and no such range is 0.05 eV wide. Within that stretch it comes nearest at 2.28 eV, where ε is −1.1 + 13i across c and 1.6 + 9.1i along c."]}, "run_times": {"this_property": ["r²SCAN single point with independent-particle optics (10 atoms, 294 k-points, 147-point k-mesh for the optics, 178 bands, k·p interpolation between the k-points): 2.0 min on 4 vCPUs (AMD EPYC)."]}}